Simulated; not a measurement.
{"formula": "TlZnAsO4", "space_group": "P2_1", "property": "orbital make-up of the electronic states", "method": {"name": "r²SCAN, with Löwdin's projections of the states", "program": "our DFT code", "known_error": "In our tests on 61 crystals, our DFT code and VASP agreed within 0.05 eV on a centre and 1 point on a share nine times in ten, but another choice of orbitals often changes a share by 10 to 60% of itself, and typically moves a centre by 0.1 eV, or by 0.3 for an early metal's d and 0.7 for a metal's p."}, "notes": ["Our DFT code projects the states on free atoms' orbitals, made orthogonal by Löwdin's method, and our own script averages over energy, so counts and shares are approximate.", "A shell's centre is the mean energy of the middle 80% of its filled states, over all its element's atoms, and its marks are the means around their 10% and 90% points. Its count includes its share of the bonds, so a formally empty shell has one too.", "What a shell has below the lowest energy that is counted, as in the 2s bands of N, O and F, is left out, so its count can be short.", "In our tests against measurement (in arXiv:1505.05245 and arXiv:2007.11150), r²SCAN put the d states of Zn and Cd 1.6 to 3.2 eV too high.", "Energies are from the valence-band top, and states are counted down to −12 eV, or −17 for Tl 6s, Zn 3d and As 4s. A shell may have gaps between its marks, so its centre is a mean and needn't be a level. Weight in a distant band can pull a mark far out, and the centre too.", "The shares of the highest filled and the lowest empty state are means over any states that are degenerate with them. Those within 0.3 eV can differ, since a flatter band nearby can outweigh that state.", "The rest of the states lies in shells that aren't named, such as most elements' outer s, or in no orbital, as between the atoms. Most metals' empty p shells aren't projected on, so their neighbours' counts and shares take in part of that weight.", "These states are calculated without spin–orbit coupling, which would split Tl 6p.", "The remaining notes are on the crystal's structure and ground state.", "The gap in r²SCAN is typically 20 to 30% too narrow, by our tests.", "With spin–orbit coupling a gap in r²SCAN is usually too narrow, so it needn't be nearer the real one than the gap without."], "structure": {"cell": {"a": 8.949, "b": 5.645, "c": 8.924, "beta": 91.25}, "sites": [["Tl", "2a", 0.0023, 0, 0.3243], ["Tl", "2a", 0.4972, 0.9659, 0.1874], ["Zn", "2a", 0.172, 0.9521, 0.9268], ["Zn", "2a", 0.3218, 0.4826, 0.4012], ["As", "2a", 0.19, 0.4561, 0.0647], ["As", "2a", 0.313, 0.9817, 0.6009], ["O", "2a", 0.0209, 0.4902, 0.9776], ["O", "2a", 0.1713, 0.3922, 0.2483], ["O", "2a", 0.1799, 0.8779, 0.716], ["O", "2a", 0.2772, 0.2717, 0.5661], ["O", "2a", 0.2853, 0.2378, 0.9782], ["O", "2a", 0.2854, 0.7117, 0.0415], ["O", "2a", 0.3015, 0.8231, 0.44], ["O", "2a", 0.4821, 0.9533, 0.6875]], "relaxed_in": "r²SCAN", "starting_structure": "a calculated one from the Materials Project"}, "values": {"filled_shells": {"Tl 6s": {"electrons_per_atom": 1.9, "centre_eV": -2.45, "lower_mark_eV": -4.9, "upper_mark_eV": -0.2}, "Tl 6p": {"electrons_per_atom": 0.5, "centre_eV": -2.73, "lower_mark_eV": -5.4, "upper_mark_eV": -1.0}, "Zn 3d": {"electrons_per_atom": 9.9, "centre_eV": -4.28, "lower_mark_eV": -5.7, "upper_mark_eV": -2.1}, "As 4s": {"electrons_per_atom": 0.5, "centre_eV": -8.75, "lower_mark_eV": -9.2, "upper_mark_eV": -6.6}, "As 4p": {"electrons_per_atom": 1.2, "centre_eV": -4.95, "lower_mark_eV": -6.0, "upper_mark_eV": -2.6}, "O 2p": {"electrons_per_atom": 5.1, "centre_eV": -2.72, "lower_mark_eV": -6.3, "upper_mark_eV": -0.7}}, "shares_within_0.3_eV_of_the_valence_band_top_percent": {"O 2p": 61, "Tl 6s": 32, "Zn 3d": 4, "Tl 6p": 1, "the rest": 2}, "shares_within_0.3_eV_of_the_conduction_band_bottom_percent": {"Tl 6p": 51, "O 2p": 13, "As 4s": 7, "Tl 6s": 2, "As 4p": 1, "the rest": 25}, "shares_of_the_highest_filled_state_percent": {"O 2p": 59, "Tl 6s": 35, "Zn 3d": 3, "Tl 6p": 1, "the rest": 2}, "shares_of_the_lowest_empty_state_percent": {"Tl 6p": 54, "O 2p": 12, "As 4s": 6, "As 4p": 1, "the rest": 26}}, "ground_state": {"method": "r²SCAN", "program": "our DFT code", "energy_above_hull_meV_per_atom": 0, "magnetic_order": "none"}, "run_times": {"this_property": ["Our DFT code, r²SCAN single point with density of states (28 atoms, 45 k-points, 490-point k-mesh for the density of states): 2.8 min on 16 vCPUs (AMD EPYC)."]}}